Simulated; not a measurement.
{"formula": "Cs3Mn2InCl9", "space_group": "P-3m1", "property": "magnetic ground state among collinear orders", "method": {"name": "r²SCAN+U+rVV10 (U = 1.7 eV on Mn)", "program": "dft", "known_error": "On oxides and halides with a U in our tests, it told rightly whether a magnet has a net moment or is an antiferromagnet in 158 of 184, missed measured ordered moments by 0.3 μB on average, and gave an order to 10 of 11 that really have none. Its competing phases and elements may have used any of our builds. Put on one zero, their energies agreed within 0.13 meV per atom in nine of ten, but about one magnetic run in fifty ended in another state."}, "notes": ["The moments are spins alone, and a site's is that within a sphere whose radius is about 0.4 of its atom's shortest bond."], "caution": "Some of these results are doubtful; see the notes after them.", "structure": {"cell": {"a": 7.321, "c": 8.981}, "sites": [["Cs", "1a", 0, 0, 0], ["Cs", "2d", "1/3", "2/3", 0.3332], ["Mn", "2d", "1/3", "2/3", 0.8419], ["In", "1b", 0, 0, 0.5], ["Cl", "3e", 0.5, 0, 0], ["Cl", "6i", 0.1733, 0.8267, 0.6759]], "relaxed_in": "r²SCAN+U+rVV10 (U = 1.7 eV on Mn)", "starting_structure": "a calculated one from the Alexandria database"}, "values": {"magnetic_order": "antiferromagnetic", "kind_of_order_is_decided_in_this_method": true, "net_moment_μB_per_formula_unit": 0.0, "site_moments_μB": {"Mn": [4.42, -4.42], "In": [0.25, -0.25]}, "list_of_orders": [{"order": "the ground state's order (spins opposed in all of the Mn–Mn pairs at 5.09 Å and none at 7.46 Å)", "energy_meV_per_magnetic_atom": -15.7}, {"order": "parallel spins", "energy_meV_per_magnetic_atom": 0}, {"order": "spins opposed in 2/3 of the Mn–Mn pairs at 5.09 Å and 2/3 at 7.46 Å", "energy_meV_per_magnetic_atom": 8.1}, {"order": "spins opposed in 1/3 of the Mn–Mn pairs at 5.09 Å and 2/3 at 7.46 Å", "energy_meV_per_magnetic_atom": 13.4}]}, "ground_state": {"method": "r²SCAN+U+rVV10", "program": "dft", "energy_above_hull_meV_per_atom": 46}, "notes_on_the_results": {"notes": ["By their coarse meshes of k-points, the list's energies can be several meV off.", "Spins are opposed in all of the Mn–Mn pairs at 5.09 Å and in none at 7.32 Å. The spins form (001) layers 2.8 to 6.1 Å apart, two up and two down. The pairs that Cl bridges at over 140° are Mn–Cl–Mn at 5.09 Å (180°), all opposed.", "This is the lowest state found from eight collinear starts. The list's distances and energies, per Mn, are from rougher runs with fewer k-points, on the structure relaxed from parallel spins. With the full k-points, and relaxed only where that promised a gain, this state lies 13.8 meV per Mn below parallel spins. Relaxing this order promised next to no gain, so its structure is the one to which the parallel start relaxed. The list leaves out further states, from +28 up.", "The electrons with a U may settle in several states, and this is the lowest that a search found in this cell.", "The ground state's Fermi level lies about 0.6 eV above a gap of about 1.5 eV, with 2 electrons between them for every 30 atoms, and about 1.1 eV below a gap of about 1.5 eV, with 2 holes between them for every 30 atoms.", "The crystal comes out as a metal with its U, which suits insulators: a U favours moments, and an order of charges or orbitals that would open a gap can be missed."]}}